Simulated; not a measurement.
{"formula": "Tl3PaNp2S6", "space_group": "C2/m", "property": "band gap", "method": {"name": "HSE06, without phonons or spin–orbit coupling", "program": "dft"}, "notes": ["HSE06 exaggerates a metal's splitting of the spins, and can make a half-metal of one that really has no such gap, or no moments.", "The calculation keeps the crystal's symmetry, so it could miss a gap that needs orbitals or charges to order, or atoms to pair.", "The remaining notes are on the crystal's structure and ground state.", "Few compounds of Pa have been made, so a missing competing phase is likelier than usual.", "A partly filled 5f shell has several states in r²SCAN, and a calculation can end in one that is up to 0.1 eV per atom above the lowest, with another gap and another ranking of the magnetic orders.", "The ground state's moments on protactinium and neptunium are the spins alone, without the orbital moments that spin–orbit coupling brings. The real moments on protactinium and neptunium, and their order, may be quite different, or they may vanish.", "r²SCAN puts the filled 5f levels of protactinium and neptunium too high and the empty ones too low, which can close a gap, and then makes its magnetic order unreliable.", "r²SCAN+rVV10 can give a metal moments that are too large, or that the real one lacks, and can choose the wrong order."], "caution": "Some of these results are doubtful; see the notes after them.", "structure": {"cell": {"a": 7.05, "b": 12.217, "c": 7.855, "beta": 107.29}, "sites": [["Tl", "2a", 0, 0, 0], ["Tl", "4g", 0, 0.3314, 0], ["Pa", "2d", 0, 0.5, 0.5], ["Np", "4h", 0, 0.1675, 0.5], ["S", "4i", 0.2428, 0, 0.7048], ["S", "8j", 0.2321, 0.3372, 0.7028]], "relaxed_in": "r²SCAN+rVV10", "starting_structure": "a calculated one from the Alexandria database"}, "values": {"band_gap_eV": 0.0, "gap_of_one_spin_eV": 2.88}, "ground_state": {"method": "r²SCAN+rVV10", "program": "dft", "energy_above_hull_meV_per_atom": 90, "band_gap_eV": 0.0, "band_gap_with_spin_orbit_eV": 0.0, "magnetic_order": "ferromagnetic"}, "notes_on_the_results": {"notes": ["It is a half-metal in HSE06: the minority spin has a gap of 2.88 eV, with the Fermi level about 2.8 eV above the gap's lower edge.", "HSE06's state is the lower of two that were found with the d or f orbitals filled differently, by 10 meV per atom.", "In r²SCAN+rVV10 it is a half-metal too."], "on_the_method": {"known_error": "In our tests HSE06 and r²SCAN disagreed on which magnets are half-metals, as on Co₂MnSi and Co₂FeSi, and we have no test of one spin's gap against measurement."}}, "run_times": {"this_property": ["HSE06 single point with band energies (12 atoms, 48 k-points, bands at 10 k-points, spin-polarised): 22 min on 16 vCPUs (AMD EPYC).", "HSE06 single point with band energies (12 atoms, 48 k-points, bands at 10 k-points, spin-polarised): 8.0 min on 32 vCPUs (Intel Xeon).", "PBEsol+U single point, 7 runs (12 atoms, 8 k-points, spin-polarised): 31 s to 7.7 min each on 4 vCPUs (Intel Xeon), summing to 26 min.", "PBEsol+U search for the lowest filling of the orbitals (12 atoms, 8 k-points, spin-polarised, light settings): 1.7 min on 4 vCPUs (Intel Xeon).", "HSE06 single point with band energies, with its SCF unconverged, 4 runs (12 atoms, 48 k-points, bands at 10 k-points, spin-polarised): 2.8 to 5.9 min each on 32 vCPUs (Intel Xeon), summing to 17 min.", "Together these used 21 vCPU-hours."]}}